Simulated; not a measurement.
{"material": "amorphous Si₅₃Y₃₀Al₁₇ oxide", "nominal_atomic_percent": {"Al": 6.15, "O": 63.83, "Si": 19.17, "Y": 10.85}, "how_its_cells_were_made": "The learned potential PET-MAD-S 1.6 cooled 6 melts of about 100 atoms (starting temperature 4000 to 4100 K) at 87 to 91 K/ps, with its pressure corrected to DFT's, to 45% of their starting temperature, and then to 300 K in a few ps. VASP, in r²SCAN+rVV10 without spin, then relaxed each glass's atoms and volume at 0 K. Springs kept the hot anions from pairing. So fast a quench leaves more disorder than a real glass has, and the composition may really crystallise or unmix.", "cells": 6, "density": {"method": "The volume that VASP's r²SCAN+rVV10 gave after the learned potential's quench.", "known_error": "It was 4% from the measured density (root mean square) in 45 oxide glasses and dense films.", "g_per_cm3": 3.37}, "thermal_conductivity": {"method": "Calculated by the harmonic theory of Allen and Feldman, in r²SCAN+rVV10 without spin, by our plane-wave PAW DFT code. That relaxed each cell's atoms again at its volume, to 0.003 eV/Å, and found its force constants by perturbation theory, at 500 eV and Γ. They were interpolated to 4×4×4 wavevectors, with the long-ranged forces of the Born charges. A mode's diffusivity sums its couplings to the others by the heat flux, and we gave that sum's delta function a Gaussian's standard deviation of 1.3 to 1.4 meV, which is four spacings of the lower half of the modes. The modes have Bose–Einstein statistics, and the structure is frozen at every temperature. Anharmonicity, the long free paths of sound waves, any electrons' heat and a film's interfaces are left out.", "known_error": "It usually reads low, and it failed its check on films. For about 55 bulk oxide glasses at room temperature, it gave a median 0.8 of the measured value, and 0.65 to 1.1 for eight in ten. About a quarter of those were measured as diffusivities, which we multiplied by our own heat capacities. For 19 oxide and nitride films the median was 0.8 too, but that range was 0.5 to 1.6, and it predicted the changes between one laboratory's films no better than assuming none. In–Zn and In–Ga–Zn oxides read 0.45 to 0.75, and no oxide of Hf or Zr could be checked. Other temperatures are nearly unchecked, and the cold values can be much lower still, as Si₃N₄'s was at 100 K.", "numerical_tests": "In tests on three to fourteen oxide cells each, other k-points, a higher cutoff or HSE06 moved the value at 300 K by under 2%. Twice the atoms moved Al₂O₃'s by 2%, and SiO₂'s by −1 ± 8%. VASP's force constants, with our own sum, agreed within 3% in two cells.", "at_300_k_w_per_m_k": 0.793, "its_standard_error_over_the_cells": 0.007, "by_cell_at_300_k_w_per_m_k": {"1": 0.795, "2": 0.783, "3": 0.773, "4": 0.792, "5": 0.824, "6": 0.79}, "thermal_diffusivity_at_300_k_mm2_per_s": 0.388, "by_temperature_w_per_m_k": {"100 K": 0.409, "150 K": 0.56, "200 K": 0.664, "250 K": 0.738, "300 K": 0.793, "400 K": 0.866, "500 K": 0.912, "600 K": 0.94}}, "minimum_thermal_conductivity": {"method": "Cahill and Pohl's formula, for comparison, with the speeds of sound from Voigt's averages of VASP's r²SCAN+rVV10 elastic constants. For those a learned potential proposed how the ions follow a strain.", "known_error": "For about 75 oxides and nitrides, the value at 300 K was a median 1.0 times the measured one, and 0.7 to 1.6 for eight in ten. Such cells' Young's moduli average about a fifth under the measured ones, so the speeds are probably a tenth low.", "longitudinal_and_transverse_speeds_km_per_s": [5.94, 3.26], "at_300_k_w_per_m_k": 1.1, "at_high_temperature_w_per_m_k": 1.2}, "thermodynamics": {"method": "Our harmonic sums over the same r²SCAN+rVV10 modes of our DFT code, at constant volume.", "known_error": "They weren't checked against measurements. They leave out anharmonicity, expansion, the glass transition and the configurational entropy.", "heat_capacity_j_per_g_k": {"100 K": 0.228, "150 K": 0.354, "200 K": 0.457, "250 K": 0.539, "300 K": 0.606, "400 K": 0.702, "500 K": 0.764, "600 K": 0.805}, "vibrational_entropy_at_300_k_j_per_k_and_mole_of_atoms": 16.0, "zero_point_energy_mev_per_atom": 90.2}, "vibrations": {"method": "Our sums over the same harmonic r²SCAN+rVV10 modes and Allen–Feldman diffusivities of our DFT code, with the cells pooled. A participation ratio is 1 where all atoms share a mode's energy equally.", "known_error": "They weren't checked against measurements. In four cells of various glasses, VASP's wavenumbers agreed within about 5 cm⁻¹ (root mean square). So small a cell describes the lowest band poorly, and overstates a localised mode's participation ratio.", "columns": ["per cent of the modes", "their mean diffusivity in mm²/s", "per cent of the conductivity at 300 K", "their mean participation ratio at Γ", "per cent of the infrared intensity at Γ, by the Born charges of every cell"], "by_wavenumber_per_cm": {"0 to 100": [6.1, 0.791, 18.8, 0.27, 0.5], "100 to 200": [14.9, 0.539, 30.2, 0.37, 2.9], "200 to 300": [14.6, 0.375, 19.2, 0.44, 5.4], "300 to 400": [12.9, 0.303, 12.3, 0.43, 7.7], "400 to 500": [12.1, 0.284, 9.3, 0.4, 11.9], "500 to 600": [8.3, 0.232, 4.5, 0.34, 6.9], "600 to 700": [5.5, 0.196, 2.0, 0.25, 5.4], "700 to 800": [4.8, 0.149, 1.1, 0.21, 7.0], "800 to 900": [4.7, 0.103, 0.6, 0.11, 11.1], "900 to 1000": [6.6, 0.143, 0.8, 0.14, 17.0], "1000 to 1100": [6.6, 0.195, 0.8, 0.15, 17.4], "1100 to 1200": [2.8, 0.225, 0.3, 0.08, 6.8], "1200 to 1300": [0.2, 0.136, 0.0, 0.04, 0.1]}}, "dielectric_response": {"method": "Perturbation theory in r²SCAN+rVV10 by our DFT code, on a shifted 2×2×2 mesh, with the ions' part from the harmonic modes at Γ. One soft mode can dominate that part in a cell, so these are medians over every cell.", "known_error": "These weren't themselves checked against measurements. In 356 oxide cells both constants were a median 2% above those of a method in VASP, whose static constant erred by about 25% against measured oxides. That one was 1.6 to 1.8 times too high for five of nine films with much La or Zr, and only 0.4 to 0.6 of the four highest measured constants, those of Nb₂O₅, SrTa₂O₆, LaLuO₃ and a bismuth borate.", "electronic_dielectric_constant": 2.79, "static_dielectric_constant": 8.23, "mean_born_charges_e": {"Al": 2.74, "O": -1.85, "Si": 3.21, "Y": 3.58}}, "run_times": ["r²SCAN+rVV10 relaxation, perturbation theory with a field and Allen–Feldman sums in our DFT code, 6 runs (97 to 102 atoms): 396 to 568 s each on 16 vCPUs (AMD EPYC)."]}